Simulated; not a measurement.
{"formula": "Ca2Ag3GaAl4", "space_group": "P-4m2", "property": "electric field gradients and quadrupole couplings", "method": {"name": "r²SCAN", "program": "dft", "known_error": "In our tests on 74 crystals, 83 quadrupole couplings of various elements lay typically 10% from the measured ones, and within 25% four times in five, though small ones can be far off."}, "notes": ["The gradients are for atoms at rest. Vzz is the tensor's principal value of largest size. A coupling is the size of eQVzz/h, for the isotope's tabulated quadrupole moment Q (Stone, IAEA, INDC(NDS)-0833, 2021). A site's number counts its element's sites in the structure's order."], "caution": "Some of these results are doubtful; see the notes after them.", "values": {"sites": {"Ca": {"Vzz_1e21_V_per_m2": 1.35, "asymmetry": 0.34, "isotope": "43Ca", "quadrupole_coupling_size_MHz": 1.34, "highest_NQR_line_MHz": 0.283}, "Ag1": {"Vzz_1e21_V_per_m2": -2.46, "asymmetry": 0.0}, "Ag2": {"Vzz_1e21_V_per_m2": -2.08, "asymmetry": 0.32}, "Ga": {"Vzz_1e21_V_per_m2": -3.55, "asymmetry": 0.0, "isotope": "69Ga", "quadrupole_coupling_size_MHz": 14.7, "highest_NQR_line_MHz": 7.34}, "Al1": {"Vzz_1e21_V_per_m2": -0.53, "asymmetry": 0.0, "Vzz_axis": "along c", "isotope": "27Al", "quadrupole_coupling_size_MHz": 1.89, "highest_NQR_line_MHz": 0.567}, "Al2": {"Vzz_1e21_V_per_m2": -0.42, "asymmetry": 0.0, "Vzz_axis": "along c", "isotope": "27Al", "quadrupole_coupling_size_MHz": 1.48, "highest_NQR_line_MHz": 0.443}, "Al3": {"Vzz_1e21_V_per_m2": -0.49, "asymmetry": 0.18, "Vzz_axis": "along c (towards a neighbouring Ag)", "isotope": "27Al", "quadrupole_coupling_size_MHz": 1.74, "highest_NQR_line_MHz": 0.519}}}, "structure": {"cell": {"a": 4.285, "c": 11.142}, "sites": [["Ca", "2g", 0, 0.5, 0.249], ["Ag", "1a", 0, 0, 0], ["Ag", "2g", 0, 0.5, 0.6369], ["Ga", "1b", 0.5, 0.5, 0], ["Al", "1c", 0.5, 0.5, 0.5], ["Al", "1d", 0, 0, 0.5], ["Al", "2g", 0, 0.5, 0.865]], "relaxed_in": "r²SCAN", "starting_structure": "a calculated one from the Alexandria database"}, "ground_state": {"method": "r²SCAN", "program": "dft", "energy_above_hull_meV_per_atom": 63, "magnetic_order": "none"}, "notes_on_the_results": {"notes": ["By Löwdin's projections, Al1's p orbital along the axis of Vzz holds 0.93 electrons, and the two across it 0.78 each on average; Al2's p orbital along the axis of Vzz holds 0.92 electrons, and the two across it 0.77 each on average; Al3's p orbital along the axis of Vzz holds 0.82 electrons, and the two across it 0.81 each on average. These counts move charge from anions to cations, so they compare only between sites with like neighbours, and to about 0.03 electron. In our tests an imbalance of under 0.2 electron followed the gradient poorly.", "At Ca, Ag1, Ag2 and Ga, a coarser mesh of k-points may change the gradient by up to a quarter, or by 0.04 × 10²¹ V/m² where it is small."]}, "run_times": {"this_property": ["r²SCAN single point with electric field gradients, 2 runs (10 atoms): 15 s (968 k-points) and 24 s (1,960 k-points) on 16 vCPUs (AMD EPYC).", "r²SCAN single point (10 atoms, 432 k-points): 29 s on 4 vCPUs (AMD EPYC).", "Together these used 12 vCPU-minutes."]}}